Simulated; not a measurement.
{"formula": "Li2IrO3", "space_group": "P-1", "property": "band gap", "method": {"name": "HSE06, without phonons or spin–orbit coupling, but for the values that name the coupling", "program": "dft", "known_error": "We have no test on such crystals, and in our tests on nine compounds of Pd, Pt or Ir without moments, none an oxide, fluoride or chloride, HSE06 missed the measured gap by 0.3 eV on average, either way."}, "notes": ["In our tests on eight semiconductors of Ru or Ir, HSE06's gaps were 0.3 eV wider than measured on average, and r²SCAN's were the nearer in six.", "HSE06's band edges were sought on its k-mesh, at points where the ground state's bands lie at or near their edges, and where its own levels pointed to a narrower gap. So a place that symmetry doesn't fix is usually taken from those bands, and is only rough.", "The change that spin–orbit coupling makes to the gap is from HSE06 made self-consistent with it.", "Coordinates of k are in the reciprocal axes of the conventional cell."], "structure": {"cell": {"a": 4.952, "b": 4.963, "c": 5.068, "alpha": 81.32, "beta": 71.82, "gamma": 64.43}, "sites": [["Li", "1a", 0, 0, 0], ["Li", "1f", 0.5, 0, 0.5], ["Li", "2i", 0.1515, 0.6838, 0.5028], ["Ir", "2i", 0.3464, 0.346, 0.998], ["O", "2i", 0.0729, 0.3467, 0.7792], ["O", "2i", 0.2692, 0.0051, 0.2212], ["O", "2i", 0.4084, 0.6799, 0.74]], "relaxed_in": "r²SCAN", "starting_structure": "a calculated one from the Open Quantum Materials Database"}, "values": {"band_gap_eV": 1.59, "gap_type": "indirect, but nearly direct", "valence_top_at": "near k = (−0.18, 0.24, 0.34)", "conduction_bottom_at": "zone-boundary point k = (0, 0.5, 0.5)", "least_direct_gap_eV": 1.62, "least_direct_gap_at": "zone-boundary point k = (0, 0.5, 0.5)", "band_gap_with_spin_orbit_eV": 1.51, "least_direct_gap_with_spin_orbit_eV": 1.54}, "measured": ["Measured on Li2IrO3 (C2/m): band gap 0.34 eV (optical conductivity onset)."], "ground_state": {"method": "r²SCAN", "program": "dft", "energy_above_hull_meV_per_atom": 0, "band_gap_eV": 0.53, "band_gap_with_spin_orbit_eV": 0.52, "magnetic_order": "none"}, "notes_on_the_results": {"notes": ["The remaining notes are on the crystal's structure and ground state.", "The crystal's relaxation began in space group C2/m with 12 atoms in the primitive cell, and didn't keep that symmetry."]}, "run_times": {"this_property": ["HSE06 single point with band energies, 2 runs (12 atoms): 11 s (48 k-points, bands at 2 k-points) and 53 s (150 k-points, bands at 8 k-points) on 16 vCPUs (Intel Xeon).", "HSE06 single point with band energies (12 atoms, 150 k-points, bands at 8 k-points): 2.2 min on 16 vCPUs (Intel Xeon).", "HSE06+SOC single point with band energies (12 atoms, 48 k-points, bands at 2 k-points): 3.4 min on 16 vCPUs (Intel Xeon).", "Together these used 1.8 vCPU-hours."]}}